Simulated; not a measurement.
{"step": "HCl* + O* → OH* + Cl*", "face": "IrSi(011)", "about": "Part of a network of reactions for the thermal atomic layer deposition of IrSi on itself. The slab was cut from the crystal at rev-vdW-DF2's lattice (a = 5.556, b = 3.295, c = 6.265 Å), and is 7.4 Å thick, with its lowest 50% of atoms held and Si outermost. In rev-vdW-DF2 it had the lowest surface energy, by only 1 to 3%, of 38 endings of 9 low-index faces that aren't polar, each in its smallest cell, at chemical potentials midway between those of the film's equilibria with its two neighbouring solids. In rev-vdW-DF2's tests of this slab with Cl, CO and an adatom, a finer k-mesh than the energies' moved an energy of adsorption by up to 0.03 eV (1.6%), and more held layers by 0.07 eV (4.1%), where the percentages are of those energies' mean size.", "method": "Plane-wave PAW DFT in our DFT code. rev-vdW-DF2 made the structures and vibrations, from starts that learned potentials proposed, and r²SCAN+rVV10, optB88-vdW and RPBE are single points on those structures. optB88-vdW is close kin to rev-vdW-DF2, so their agreement shows little, and RPBE has no dispersion, so it binds large fragments too weakly. A star marks what is adsorbed. Each fragment is alone in its cell on a clean face, where a film that grows is crowded and rough. Energies are electronic, with no zero-point energy unless they say so. The slab is Ir48Si48, with its lowest 48 atoms held, in a cell of 1.57 nm² by 22.5 Å, with a dipole correction. Its k-mesh is 2×2 shifted for structures and 2×2 shifted for energies, which are extrapolated from a Gaussian smearing of 0.2 eV. Each energy had a search for lower electronic states. rev-vdW-DF2's also tested for a magnet, and the other methods have spin only where it found one. Wavenumbers are with the slab held still, so by the reduced mass the stretch of a bond to one of its atoms is too low, by up to about half where that atom is much the lighter. Reactants and products are each at their lowest found, and apart, from runs that aren't among those timed here. Atoms count as bonded within 1.22 times the sum of their covalent radii plus 0.1 Å, and hollows of different stacking aren't told apart.", "search": "The learned potential PET-MAD began 36 scans and 80 guesses with the bonds half made, and refined the lowest, which it also tried at 24 other places. Another learned potential climbed from 32 copies of the lowest tops. DFT tried 2 of the lowest paths, and a lower one may exist. Moves between sites and conformers are taken to be faster than the step. One calculator jumped between all these structures, which is the likely cause of any warning on its trajectory's energy.", "known_errors": ["Against 15 barriers of small molecules on Ru, Rh, Ir and NiAl, derived from measurements (three are those of functionals that match molecular beams, one of them RPBE), the mean absolute error was 0.41 eV (46% of the mean size) in rev-vdW-DF2, 0.50 (55%) in r²SCAN+rVV10, 0.35 (39%) in optB88-vdW and 0.16 (18%) in RPBE. On average rev-vdW-DF2 put the 7 from the gas 0.56 eV (77%) too low, the 5 splittings on the surface 0.29 eV (31%) too low and the 3 recombinations 0.28 eV (22%) too high. In rev-vdW-DF2, 29 differences between them of over 0.2 eV (0.87 on average) were 58% off, and 86% had the right sign. So rev-vdW-DF2 missed our pass mark (0.2 eV and 25%, with differences under 50% off and 85% right in sign). RPBE met it. Trends between faces are barely tested. No measured case had a halogen, a precursor or a large ligand, or was on Mo or a silicide.", "A random 162 steps were searched again on PET-MAD alone, about three times as hard and from another seed. In rev-vdW-DF2 its top was over 0.1 eV lower (about 14% of a typical barrier) in 24, and that much higher in 11. Only 10 of the lower ones were converged saddles that lead to the products, and those were at most 0.5 eV lower.", "As a test of the program alone, VASP made r²SCAN+rVV10 single points on the same structures for 1099 steps of smaller fragments without spin. Its barriers differed from our DFT code's by a mean 0.004 eV (0.6% of their mean size), and by at most 0.03."], "outcome": "The top is a saddle that was converged on DFT's forces, with a negative curvature along its mode. DFT relaxations from its two sides gave the structures before and after it. Those could stop at 0.05 eV/Å, so either may be a shelf and no true minimum.", "top_above_the_reactants_eV": {"rev-vdW-DF2": 0.12, "r²SCAN+rVV10": 0.11, "optB88-vdW": 0.14, "RPBE": 0.1, "range": "0.04 eV, 34% of their mean size (0.03 eV without RPBE)"}, "reaction_energy_eV": {"rev-vdW-DF2": -2.46, "r²SCAN+rVV10": -2.72, "optB88-vdW": -2.41, "RPBE": -2.53, "range": "0.31 eV, 12% of their mean size (0.31 eV without RPBE)", "signs": "agree"}, "rates": {"about": "By transition-state theory, at kT/h over the highest in free energy of the top and the two sides, with no tunnelling, diffusion or count of equivalent paths. Where two fragments meet, a constant is per site, and is to be multiplied by both coverages. The adsorbate's atoms vibrate harmonically on a rigid slab, with imaginary modes and those under 50 cm⁻¹ raised to that, which understates the entropy of what is loosely bound.", "°C": [200, 300, 400], "forward": {"rev-vdW-DF2_zero_point_change_to_the_top_eV": 0.01, "rev-vdW-DF2_prefactor_over_the_top_at_300_°C_per_s": "7.1e+12", "log10_rate_constant_per_s": {"rev-vdW-DF2": [11.4, 11.7, 11.9], "r²SCAN+rVV10": [11.5, 11.8, 12.0], "optB88-vdW": [11.3, 11.6, 11.8], "RPBE": [11.6, 11.9, 12.1], "range": [0.3, 0.3, 0.3], "range_without_RPBE": [0.2, 0.2, 0.2]}}, "backward": {"rev-vdW-DF2_zero_point_change_to_the_top_eV": -0.11, "rev-vdW-DF2_prefactor_over_the_top_at_300_°C_per_s": "2.8e+13", "log10_rate_constant_per_s": {"rev-vdW-DF2": [-13.0, -8.3, -5.0], "r²SCAN+rVV10": [-15.6, -10.5, -6.9], "optB88-vdW": [-12.7, -8.1, -4.8], "RPBE": [-13.5, -8.7, -5.4], "range": [2.9, 2.4, 2.1], "range_without_RPBE": [2.9, 2.4, 2.1]}}}, "in_rev-vdW-DF2": {"apart": {"HCl*": "no bond to the slab", "O*": "O to 1 Ir and 1 Si", "Cl*": "Cl to 1 Si", "OH*": "O to 1 Si"}, "along_the_path": {"before": {"eV_against_the_top_on_the_structures_mesh": -0.08, "parting_Cl1–H2_Å": 1.3, "forming_H2–O3_Å": 4.3, "bonded": "Cl to 1 Si; O to 1 Ir and 1 Si"}, "top": {"eV_against_the_top_on_the_structures_mesh": 0.0, "parting_Cl1–H2_Å": 1.3, "forming_H2–O3_Å": 3.75, "bonded": "O to 1 Ir and 1 Si"}, "after": {"eV_against_the_top_on_the_structures_mesh": -2.63, "parting_Cl1–H2_Å": 2.68, "forming_H2–O3_Å": 0.98, "bonded": "Cl to 1 Si; O to 1 Si"}}, "at_the_top": {"bonds_to_the_slab_Å": {"O3–Si(s)": [1.62], "O3–Ir(s)": [2.27]}, "own_bonds_Å": {"Cl1–H2": 1.3}, "bader_charge_e": -1.22, "bader_charges_e": {"Cl1": -0.24, "H2": 0.29, "O3": -1.27}, "work_function_eV": {"clean": 4.95, "with_it": 4.96}, "d_band_centre_of_the_bonded_atoms_when_clean_eV": -2.08, "largest_move_of_a_slab_atom_Å": 0.21, "wavenumbers_cm-1": "118i 23 49 73 193 251 335 736 2757", "structure_Å": "Cl1 0.00 0.00 2.79; H2 -0.41 1.20 2.50; O3 -2.55 -1.57 1.18; Ir(s) -2.13 -0.59 -0.82; Si(s) -2.39 -2.85 0.20"}}, "run_times": ["a search for a fragment's poses with the learned potential PET-MAD (98 atoms): 233 s on 16 vCPUs (Intel Xeon).", "a search for a step's saddles with the learned potential PET-MAD (99 atoms): 4,040 s on 16 vCPUs (AMD EPYC).", "rev-vdW-DF2 search for a saddle and its ends in our DFT code, with the learned potential PET-MAD choosing the steps (99 atoms): 3,486 s on 16 vCPUs (AMD EPYC).", "rev-vdW-DF2 relaxation of a slab in our DFT code (96 atoms): 55 s on 16 vCPUs (AMD EPYC).", "rev-vdW-DF2 single point on a slab in our DFT code, with a search for lower electronic states, 3 runs (96 to 99 atoms): 24 to 270 s each on 16 vCPUs (AMD EPYC).", "r²SCAN+rVV10 single point on a slab in our DFT code, with a search for lower electronic states, 2 runs (96 to 99 atoms): 126 to 228 s each on 16 vCPUs (AMD EPYC, Intel Xeon).", "optB88-vdW single point on a slab in our DFT code, with a search for lower electronic states, 2 runs (96 to 99 atoms): 24 to 54 s each on 16 vCPUs (AMD EPYC).", "RPBE single point on a slab in our DFT code, with a search for lower electronic states, 2 runs (96 to 99 atoms): 22 to 24 s each on 16 vCPUs (AMD EPYC).", "searches for saddles and their ends with a learned potential, and not DFT (99 atoms): 32 s on one shared H100.", "rev-vdW-DF2 force constants of an adsorbate by finite differences in our DFT code (99 atoms): 380 s on 16 vCPUs (AMD EPYC)."]}